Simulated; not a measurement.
{"formula": "Fe3NiN", "space_group": "Pm-3m", "property": "Bader charges", "method": {"name": "r²SCAN, with Bader's analysis of the density", "program": "our DFT code", "known_error": "In our tests on over 100 crystals, our DFT code's and VASP's mean charges of an element differed by 0.01 e in the median, and by about 0.3 e at most, in perchlorates, where our DFT code's match a calculation with all the electrons."}, "notes": ["A Bader charge is not an oxidation state: in a salt it's usually smaller, and in an alloy it also counts how the atoms share the space.", "Our own script averages the atoms' charges, and gives any maximum of the density on a bond between two like atoms of a non-metal or metalloid to those atoms.", "Electrons between the atoms, as in an electride, count as an atom's unless the density has a maximum there.", "The remaining notes are on the crystal's structure and ground state.", "r²SCAN can give a metal moments that are too large, or that the real one lacks, and can choose the wrong order."], "caution": "The crystal's structure or ground state is in some doubt; see the notes after the results.", "structure": {"cell": {"a": 3.766}, "sites": [["Fe", "3c", 0, 0.5, 0.5], ["Ni", "1a", 0, 0, 0], ["N", "1b", 0.5, 0.5, 0.5]], "relaxed_in": "r²SCAN", "starting_structure": "a calculated one from the Materials Project"}, "values": {"mean_charges_e": {"Fe": 0.63, "Ni": -0.34, "N": -1.56}, "mean_basin_volumes_Å3": {"Fe": 10.5, "Ni": 13.7, "N": 8.2}}, "ground_state": {"method": "r²SCAN", "program": "our DFT code", "energy_above_hull_meV_per_atom": 57, "magnetic_order": "ferromagnetic"}, "notes_on_the_results": {"notes": ["The remaining notes are on the crystal's structure and ground state.", "Learned potentials relaxed some other structures of this formula and put them higher, and DFT didn't calculate them, so one may still be lower."]}, "run_times": {"this_property": ["Our DFT code, r²SCAN single point with Bader charges (5 atoms, 13×13×13 k-mesh, spin-polarised): 20 s on 4 vCPUs (AMD EPYC)."]}}